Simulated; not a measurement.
{"formula": "Ba3Yb2MoO9", "space_group": "P-3m1", "property": "Bader charges", "method": {"name": "r²SCAN, with Bader's analysis of the density", "program": "our DFT code", "known_error": "In our tests on over 100 crystals, our DFT code's and VASP's mean charges of an element differed by 0.01 e in the median, and by about 0.3 e at most, in perchlorates, where our DFT code's match a calculation with all the electrons."}, "notes": ["Sites are numbered by element in the order of the structure's list, and are given only where an element's atoms differ by 0.05 e or more.", "A Bader charge is not an oxidation state: in a salt it's usually smaller, and in an alloy it also counts how the atoms share the space.", "Our own script averages the atoms' charges, and gives any maximum of the density on a bond between two like atoms of a non-metal or metalloid to those atoms.", "The values leave out spin–orbit coupling.", "The remaining notes are on the crystal's structure and ground state.", "r²SCAN binds trivalent Yb too weakly, by about 0.6 eV for each Yb atom beyond its usual error, and divalent YbCl₂ by 0.4, in our tests against measurement. It also puts Yb's filled 4f levels too high, which narrows the gap of a compound of divalent Yb or closes it.", "Beside the open 4f shell of trivalent Ce, Eu or Yb, the gap in r²SCAN usually opens at the 4f levels, and was 4 to 8 times too narrow in our tests on five oxides.", "With spin–orbit coupling a gap in r²SCAN is usually too narrow, so it needn't be nearer the real one than the gap without.", "r²SCAN can choose the wrong magnetic order, or give one to a crystal that really has none."], "caution": "Some of these results are doubtful; see the notes after them.", "structure": {"cell": {"a": 5.968, "c": 7.312}, "sites": [["Ba", "1a", 0, 0, 0], ["Ba", "2d", "1/3", "2/3", 0.3193], ["Yb", "2d", "1/3", "2/3", 0.8314], ["Mo", "1b", 0, 0, 0.5], ["O", "3e", 0.5, 0, 0], ["O", "6i", 0.1531, 0.8469, 0.6503]], "relaxed_in": "r²SCAN", "starting_structure": "a guess, made by putting other elements into another crystal's structure, and relaxing or resizing it with learned potentials"}, "values": {"mean_charges_e": null}, "ground_state": {"method": "r²SCAN", "program": "our DFT code", "energy_above_hull_meV_per_atom": 0, "magnetic_order": "antiferromagnetic", "kind_of_order_is_decided_in_this_method": false}, "notes_on_the_results": {"notes": ["A run for this analysis departs from the ground state's: a moment differs by 1.87 μB. So one of the two isn't converged, or they are in different states. For that reason its figures, which follow, don't count as the crystal's values.", "Bader charges, in e, as each element's mean: Ba +1.59, Yb +2.11, Mo +2.87 and O −1.32.", "Where an element's atoms differ, their charges by site are: O1 −1.41 and O2 −1.27.", "The atoms' regions have mean volumes, in Å³, of: Ba 23.1, Yb 11.7, Mo 8.4 and O 13.8.", "The remaining notes are on the crystal's structure and ground state.", "The magnetic order is undecided, since the lowest states are too close to rank with confidence.", "The gap depends on the order: in r²SCAN and on the same k-points, another state, with a net moment of 2.0 μB per formula unit, has a gap that is 0.13 eV narrower.", "In its magnetic order, a distortion shifts atoms by up to 0.05 Å, which is averaged out in the structure that is given.", "The ground state's band edges weren't searched for again with spin–orbit coupling, so its gap with that may be too wide."]}, "run_times": {"this_property": ["Our DFT code, r²SCAN single point with Bader charges, with its SCF unconverged (60 atoms, 72 k-points, spin-polarised): 20 min on 16 vCPUs (AMD EPYC).", "Our DFT code, r²SCAN single point with Bader charges (60 atoms, 72 k-points, spin-polarised): 47 min on 32 vCPUs (Intel Xeon).", "Together these used 30 vCPU-hours."]}}